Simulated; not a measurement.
{"formula": "Rb2MgPo2", "space_group": "Ibam", "property": "refractive index and optical absorption", "method": {"name": "r²SCAN+rVV10 by independent particles, moved to HSE06's gap, without excitons, local fields, phonons or spin–orbit coupling", "program": "dft", "known_error": "In our tests on 54 crystals with direct gaps over 1.2 eV, it missed the refractive index measured below the gap by 3% on average, while Abbe numbers were about a quarter too high, and absorption near the edge was often only half the measured."}, "notes": ["The onsets share the error of HSE06's gap. We have no test against measurement on compounds of Po or At, and in our tests on 56 of Tl, Pb or Bi, HSE06 without spin–orbit coupling missed the measured gap by 0.5 eV on average, and was usually too wide.", "The remaining notes are on the crystal's structure and ground state.", "Nearly all the compounds of Po from which the hull is built are copies of like elements' compounds, so a missing competing phase is likelier than usual.", "Without spin–orbit coupling, the gap in r²SCAN+rVV10 of a compound of Pb, Bi or Po can be far wider than the real one, as it is in PbTe and Bi₂Te₃.", "With spin–orbit coupling a gap in r²SCAN+rVV10 is usually too narrow, so it needn't be nearer the real one than the gap without."], "caution": "Some of these results are doubtful; see the notes after them.", "structure": {"cell": {"a": 7.848, "b": 14.974, "c": 7.284}, "sites": [["Rb", "8j", 0.1732, 0.3566, 0], ["Mg", "4a", 0, 0, 0.25], ["Po", "8j", 0.1982, 0.1084, 0]], "relaxed_in": "r²SCAN+rVV10", "starting_structure": "a guess, made by putting other elements into another crystal's structure, with its cell estimated from like compounds, by learned potentials and a fit to DFT's volumes"}, "values": {"refractive_index_at_long_wavelengths": 2.2, "electronic_permittivity": 4.84, "refractive_index_at_589_nm": 2.41, "refractive_index_at_589_nm_by_polarisation": {"along a": 2.39, "along b": 2.39, "along c": 2.46}, "birefringence_at_long_wavelengths": 0.053, "birefringence_at_589_nm": 0.071, "abbe_number": null, "onset_of_direct_absorption_at_1_per_μm_eV": 2.42, "onset_above_band_gap_eV": 0.21, "onset_of_direct_absorption_at_10_per_μm_eV": 3.34, "direct_absorption_at_589_nm_per_μm": 0, "efficiency_of_an_ideal_solar_cell_0.5_μm_thick_by_direct_absorption_percent": 12.6}, "ground_state": {"method": "r²SCAN+rVV10", "program": "dft", "energy_above_hull_meV_per_atom": 0, "magnetic_order": "none"}, "notes_on_the_results": {"notes": ["Every transition is moved up by 0.23 eV, which makes the least direct gap 2.39 eV, as in HSE06. The band gap in HSE06 is 2.21 eV, and without phonons nothing is absorbed between the two.", "The transition across r²SCAN+rVV10's least direct gap, at Γ, is allowed: its Kane energy 2|p|²/m is 6.00 eV, as a mean over polarisations (0.00 along a, 8.5 along b and 9.5 along c). That is summed over the 3 transitions within about 0.03 eV of the lowest. Another strong transition lies only 0.04 eV higher, and isn't counted.", "The polarisations' onsets lie close together: their spread, from where one reaches 1 per μm to where all do, is 0.04 eV.", "Up to 9 eV, the mean ε₂, smoothed by 0.1 eV, has a peak of 11 at 4.8 eV.", "The mean index rises by 0.2405 from 656 to 486 nm, for an Abbe number of 5.9, which doesn't count, since the crystal absorbs at or near those wavelengths.", "Sunlight (AM1.5G) offers 10.5 mA/cm² above the band gap of 2.21 eV, of which a film 500 nm thick on a mirror, with no reflection at its front, absorbs 7.2 by direct transitions. With only the radiative loss of a perfect absorber with that gap, a film's efficiency would be 12.6%.", "Spin–orbit coupling, which is left out, narrows the least direct gap by 0.74 eV, and may move the onsets by as much. The absorption at 589 nm could then be much stronger. A solar cell's efficiency could be far from this one."]}, "run_times": {"this_property": ["HSE06 single point with band energies (10 atoms, 32 k-points, bands at 3 k-points): 48 s on 16 vCPUs (Intel Xeon).", "r²SCAN+rVV10 single point with independent-particle optics, 2 runs (10 atoms, 48 k-points): 45 s (1 k-point for the optics, 23 empty bands) and 9.9 min (71 empty bands, k·p interpolation between the k-points) on 4 vCPUs (Intel Xeon).", "Together these used 55 vCPU-minutes."]}}